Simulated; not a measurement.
{"formula": "FrMgP", "space_group": "P4/nmm", "property": "refractive index and optical absorption", "method": {"name": "r²SCAN+rVV10 by independent particles, moved to HSE06's gap, without excitons, local fields, phonons or spin–orbit coupling", "program": "dft", "known_error": "In our tests on 54 crystals with direct gaps over 1.2 eV, it missed the refractive index measured below the gap by 3% on average, while Abbe numbers were about a quarter too high, and absorption near the edge was often only half the measured."}, "notes": ["Local fields would lower the index and the absorption most for light polarised perpendicular to its layers. In our tests on four layered semiconductors, that index less the one within the layers was 0.2 to 0.6 too high, so a large birefringence may be half the real one, and a small one many times too small or of the wrong sign.", "The onsets share the error of HSE06's gap. In our tests on 150 semiconductors to which it gave 1 to 4 eV, HSE06 missed the measured gap by 0.3 eV on average, and was up to about 1 eV too narrow in ionic ones.", "The remaining notes are on the crystal's structure and ground state.", "Nearly all the compounds of Fr from which the hull is built are copies of like elements' compounds, so a missing competing phase is likelier than usual.", "The gap in r²SCAN+rVV10 is typically 20 to 30% too narrow, by our tests."], "caution": "Some of these results are doubtful; see the notes after them.", "values": {"refractive_index_at_long_wavelengths": 2.59, "electronic_permittivity": 6.69, "refractive_index_at_589_nm": 2.98, "refractive_index_at_589_nm_by_polarisation": {"across c": 3.02, "along c": 2.9}, "birefringence_at_long_wavelengths": 0.04, "birefringence_at_589_nm": 0.115, "abbe_number": null, "onset_of_direct_absorption_at_1_per_μm_eV": 1.96, "onset_above_band_gap_eV": 0.06, "onset_of_direct_absorption_at_10_per_μm_eV": 2.72, "direct_absorption_at_589_nm_per_μm": 2.1, "efficiency_of_an_ideal_solar_cell_0.5_μm_thick_by_direct_absorption_percent": 22.4}, "structure": {"origin_choice": 2, "cell": {"a": 4.496, "c": 8.902}, "sites": [["Fr", "2c", 0.25, 0.25, 0.351], ["Mg", "2a", 0.75, 0.25, 0], ["P", "2c", 0.25, 0.25, 0.846]], "relaxed_in": "r²SCAN+rVV10", "starting_structure": "a guess, made by putting other elements into another crystal's structure, with its cell estimated from like compounds, by learned potentials and a fit to DFT's volumes"}, "ground_state": {"method": "r²SCAN+rVV10", "program": "dft", "energy_above_hull_meV_per_atom": 0, "magnetic_order": "none"}, "notes_on_the_results": {"notes": ["Every transition is moved up by 0.18 eV, which makes the least direct gap 1.90 eV, as in HSE06. That is also its band gap.", "The transition across r²SCAN+rVV10's least direct gap, at Γ, is allowed: its Kane energy 2|p|²/m is 2.74 eV, as a mean over polarisations (4.1 across c and 0.00 along c). Several states lie at each end, and the Kane energy is summed over those at one end.", "Some polarisation reaches 1 per μm at 1.92 eV, and at 2.44 eV all of them do, a spread of 0.51 eV. By axis, it is first reached at 1.92 eV across c and 2.44 eV along c.", "Up to 9 eV, the mean ε₂, smoothed by 0.1 eV, has peaks of 9.2 at 3.6 eV and 12 at 4.4 eV.", "Light of 589 nm lies above the direct gap, so the index there is the real part of a complex one, which we haven't tested and which can change fast with the wavelength. The mean index rises by 0.3069 from 656 to 486 nm, for an Abbe number of 6.5, which doesn't count, since the crystal absorbs at or near those wavelengths.", "Sunlight (AM1.5G) offers 17.0 mA/cm² above the band gap of 1.90 eV, of which a film 500 nm thick on a mirror, with no reflection at its front, absorbs 15.2. With only the radiative loss of a perfect absorber with that gap, a film's efficiency would be 22.4%.", "Spin–orbit coupling, which is left out, narrows the least direct gap by 0.07 eV, and may move the onsets by as much."]}, "run_times": {"this_property": ["HSE06 single point with band energies (6 atoms, 75 k-points, bands at 4 k-points): 17 s on 16 vCPUs (Intel Xeon).", "r²SCAN+rVV10 single point with independent-particle optics, 2 runs (6 atoms, 100 k-points): 38 s (1 k-point for the optics, 12 empty bands) and 99 s (33 empty bands, k·p interpolation between the k-points) on 4 vCPUs (Intel Xeon).", "Together these used 14 vCPU-minutes."]}}